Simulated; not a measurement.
{"formula": "MgCo3Ru3P4", "space_group": "P-6m2", "property": "relaxed structure and formation energy", "method": {"name": "r²SCAN", "program": "dft", "known_error": "On magnetic metals in our tests, it missed measured formation enthalpies by 0.08 eV per atom and volumes by 2% on average. Its competing phases and elements may have used any of our builds. Put on one zero, their energies agreed within 0.13 meV per atom in nine of ten, but about one magnetic run in fifty ended in another state."}, "notes": ["A learned potential took the relaxation's first steps, and DFT finished it. No distortion of lower symmetry was looked for, except any that an order of spins or orbitals brings, so the crystal may be unstable against one.", "The hull is built from a list of measured and predicted phases of these elements, in the same method. Most of those were relaxed by a learned potential and then loosely by DFT, which in a few left the potential's cell as it was.", "In our tests the cohesive energies of 22 transition metals missed by 0.4 eV per atom on average, and a compound carries its elements' errors in proportion.", "The states at the Fermi level are averaged over about 0.1 eV.", "A label such as P1 counts that element's sites, in the structure's order.", "Our list of phases has no other structure of this formula, so none was compared.", "r²SCAN puts the magnetic metals Cr, Fe and Co too low in energy beside many of their compounds, so one that has been made can seem unstable, most of all where that element is among its competing phases. In our tests, the formation energies of CoSb, Co₂P, Zr₂Co, HfCo₂, FeGe, FeSi and Cr₃Si lay about 0.1 to 0.2 eV per atom above measured ones, but those of Pt's alloys with Cr or Fe (CrPt₃, FePt, FePt₃ and Fe₃Pt) lay about as far below.", "r²SCAN can give a metal moments that are too large, or that the real one lacks, and can choose the wrong order."], "values": {"formation_energy_eV_per_atom": -0.568, "energy_above_hull_meV_per_atom": 19, "cohesive_energy_eV_per_atom": 4.96, "band_gap_eV": 0.0, "states_at_fermi_level_per_eV_per_atom": 0.59, "unenhanced_sommerfeld_coefficient_mJ_per_K2_per_mol_of_atoms": 1.4, "density_g_per_cm3": 7.63, "volume_Å3_per_atom": 12.42, "magnetic_order": "antiferromagnetic", "kind_of_order_is_decided_in_this_method": true, "net_moment_μB_per_formula_unit": 0.0, "dimensions_of_bonding": 3, "is_polar": false, "nearest_neighbours_Å": {"Co–P": 2.3, "Ru–P": 2.32, "Mg–P": 2.82}, "neighbours": {"Mg": "6 P at 2.82 Å and 6 Ru at 2.86 Å [MgP₆ trigonal prism]", "Co": "5 P (4 at 2.30 and 1 at 2.53 Å), 2 Co at 2.57 Å and 4 Ru at 2.76 Å", "Ru": "4 P (2 at 2.32 and 2 at 2.33 Å), 4 Co at 2.76 Å, 2 Mg at 2.86 Å and 2 Ru at 2.89 Å [RuP₄ tetrahedron, angles 89 to 118°]", "P1": "6 Ru at 2.33 Å and 3 Co at 2.53 Å", "P2": "4 Co at 2.30 Å, 2 Ru at 2.32 Å and 2 Mg at 2.82 Å"}, "shortest_distances_of_other_pairs_Å": {"Mg–Mg": 3.26, "Mg–Co": 3.52}, "lowest_mixture_of_other_formulas": [{"formula": "MgRu2P2", "space_group": "I4/mmm", "share_of_atoms": 0.455, "formation_energy_eV_per_atom": -0.723, "structure_is_by_analogy": true}, {"formula": "Co2P", "space_group": "Fm-3m", "share_of_atoms": 0.273, "formation_energy_eV_per_atom": -0.455, "structure_is_by_analogy": true}, {"formula": "CoRuP", "space_group": "Pnma", "share_of_atoms": 0.273, "formation_energy_eV_per_atom": -0.491, "structure_is_by_analogy": true}], "energy_above_that_mixture_meV_per_atom": 19}, "structure": {"cell": {"a": 6.953, "c": 3.264}, "sites": [["Mg", "1a", 0, 0, 0], ["Co", "3j", 0.5436, 0.4564, 0], ["Ru", "3k", 0.195, 0.805, 0.5], ["P", "1c", "1/3", "2/3", 0], ["P", "3k", 0.8095, 0.1905, 0.5]], "relaxed_in": "r²SCAN", "before_relaxation": {"source": "a calculated one from the Open Quantum Materials Database", "space_group": "P-6m2", "cell": {"a": 6.988, "c": 3.283}, "sites": [["Mg", "1a", 0, 0, 0], ["Co", "3j", 0.5439, 0.4561, 0], ["Ru", "3k", 0.1945, 0.8055, 0.5], ["P", "1c", "1/3", "2/3", 0], ["P", "3k", 0.808, 0.192, 0.5]]}}, "notes_on_the_results": {"notes": ["Through its 6 P, Mg shares faces with 2 Mg, edges with 6 Co and 6 Ru, and corners with 12 Co. Through its 5 P, Co shares edges with 2 Mg, 4 Co and 4 Ru, and corners with 4 Mg, 6 Co (Co–P–Co 120 to 130°) and 6 Ru. Through its 4 P, Ru shares edges with 2 Mg, 4 Co and 2 Ru, and corners with 6 Co and 8 Ru (Ru–P–Ru 89 to 138°).", "The formation energy is relative to hcp Mg, ferromagnetic fcc Co (lower in r²SCAN than its usual form), hcp Ru and black P (measured enthalpies usually start from red P or else from white P, which lies higher).", "The Co₂P in the mixture lies 50 meV per atom below a measured form, which is in space group Pnma (COD 9009202)."]}, "run_times": {"relaxation_and_ground_state": ["The learned potential PET-OMat, first guess at the structure, which DFT may not use (11 atoms): 9 s on 4 vCPUs (AMD EPYC).", "r²SCAN single point, 5 runs (11 atoms): from 12 s (432 k-points, light settings) to 45 s (735 k-points, spin-polarised) on 4 vCPUs (AMD EPYC), summing to 2.3 min.", "r²SCAN single point, 9 runs (spin-polarised): from 18 s (11 atoms, 432 k-points, light settings) to 53 s (22 atoms, 216 k-points, light settings) on 16 vCPUs (AMD EPYC), summing to 5.3 min.", "r²SCAN relaxation, 2 runs (spin-polarised): 19 s (11 atoms, 396 k-points, 6 steps) and 30 s (22 atoms, 162 k-points, 5 steps) on 16 vCPUs (AMD EPYC).", "r²SCAN single point with band energies (22 atoms, 392 k-points, bands at 92 k-points, spin-polarised): 50 s on 16 vCPUs (AMD EPYC).", "Together these used 2.0 vCPU-hours."]}}